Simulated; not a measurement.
{"formula": "Ba3Pa2As2O5", "space_group": "I4/mmm", "property": "band gap", "method": {"name": "HSE06, without phonons or spin–orbit coupling, but for the values that name the coupling", "program": "dft", "known_error": "In our three tests on gaps that end in an empty f level, HSE06 without spin–orbit coupling lay 0 to 1.1 eV above the measured optical gap."}, "notes": ["The change that spin–orbit coupling makes to the gap is from HSE06 made self-consistent with it.", "Coordinates of k are in the reciprocal axes of the conventional cell.", "The remaining notes are on the crystal's structure and ground state.", "Few compounds of Pa have been made, so a missing competing phase is likelier than usual.", "The ground state's two gaps alone don't show whether spin–orbit coupling has inverted the bands."], "structure": {"cell": {"a": 4.461, "c": 27.407}, "sites": [["Ba", "2a", 0, 0, 0], ["Ba", "4e", 0, 0, 0.1928], ["Pa", "4e", 0, 0, 0.4202], ["As", "4e", 0, 0, 0.3187], ["O", "2b", 0, 0, 0.5], ["O", "8g", 0, 0.5, 0.0699]], "relaxed_in": "r²SCAN", "starting_structure": "a calculated one from the Alexandria database"}, "values": {"band_gap_eV": 1.54, "gap_type": "direct", "valence_top_at": "zone-boundary point k = (0, 0, 1)", "conduction_bottom_at": "zone-boundary point k = (0, 0, 1)", "least_direct_gap_eV": 1.54, "band_gap_with_spin_orbit_eV": 1.24, "gap_type_with_spin_orbit": "indirect", "least_direct_gap_with_spin_orbit_eV": 1.28}, "ground_state": {"method": "r²SCAN", "program": "dft", "energy_above_hull_meV_per_atom": 42, "band_gap_eV": 0.68, "band_gap_with_spin_orbit_eV": 0.37, "magnetic_order": "none"}, "notes_on_the_results": {"notes": ["The conduction bands are as low at Γ, to within 0.01 eV."]}, "run_times": {"this_property": ["HSE06 single point with band energies, 2 runs (12 atoms): 77 s (72 k-points, bands at 1 k-point) and 2.1 min (49 k-points, bands at 4 k-points) on 16 vCPUs (Intel Xeon).", "HSE06+SOC single point with band energies (12 atoms, 49 k-points, bands at 2 k-points): 8.3 min on 32 vCPUs (Intel Xeon).", "Together these used 5.3 vCPU-hours."]}}